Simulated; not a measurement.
{"formula": "C22H22Cl2S2", "space_group": "P-1", "property": "effective masses", "method": {"name": "r²SCAN+rVV10 without spin–orbit coupling or phonons, as the bare bands' conductivity masses, averaged over each edge's carriers at 300 K", "program": "The DFT code and BoltzTraP2 26.3.1"}, "notes": ["A carrier's mass is the harmonic mean over directions.", "The distance to the next band is the least at one k-point, among the states within 0.1 eV of the edge.", "Coordinates of k are in the reciprocal axes of the conventional cell.", "The remaining notes are on the crystal's structure and ground state.", "In a crystal of molecules, the gap in r²SCAN+rVV10 was typically 35 to 45% narrower than by G₀W₀ in our tests."], "structure": {"cell": {"a": 5.223, "b": 7.706, "c": 11.87, "alpha": 100.67, "beta": 91.72, "gamma": 102.82}, "sites": [["C", "2i", 0.0732, 0.4991, 0.2976], ["C", "2i", 0.0654, 0.3753, 0.7189], ["C", "2i", 0.2332, 0.7203, 0.4593], ["C", "2i", 0.2492, 0.5477, 0.3997], ["C", "2i", 0.3003, 0.9205, 0.101], ["C", "2i", 0.2611, 0.3881, 0.8159], ["C", "2i", 0.3806, 0.8053, 0.563], ["C", "2i", 0.4257, 0.7583, 0.0887], ["C", "2i", 0.387, 0.2264, 0.8073], ["C", "2i", 0.4248, 0.4558, 0.4467], ["C", "2i", 0.4525, 0.2821, 0.3915], ["H", "2i", 0.1656, 0.9123, 0.027], ["H", "2i", 0.1899, 0.9297, 0.1777], ["H", "2i", 0.165, 0.4063, 0.8969], ["H", "2i", 0.2736, 0.632, 0.0787], ["H", "2i", 0.2341, 0.1005, 0.7985], ["H", "2i", 0.3389, 0.2158, 0.3117], ["H", "2i", 0.3628, 0.9383, 0.6062], ["H", "2i", 0.4509, 0.047, 0.1106], ["H", "2i", 0.4148, 0.513, 0.8213], ["H", "2i", 0.5333, 0.7475, 0.0108], ["H", "2i", 0.5054, 0.7857, 0.2705], ["S", "2i", 0.0149, 0.8122, 0.391], ["Cl", "2i", -0.0225, 0.699, 0.8056]], "relaxed_in": "r²SCAN+rVV10", "starting_structure": "a measured one from the Crystallography Open Database"}, "values": {"electron_mass_mₑ": 3.7, "electron_masses_by_direction_mₑ": {"at 7° from b": 1.8, "at 7° from the normal to the bc plane": 4.5, "at 5° from the normal to the ab plane": 38}, "electron_density_of_states_mass_mₑ": 4.3, "effective_density_of_conduction_states_at_300_K_per_cm3": 2.2e+20, "conduction_bottom_at": "zone-boundary point k = (0.5, 0, −0.5)", "distance_to_the_next_conduction_band_eV": 0.58, "hole_mass_mₑ": 4.0, "hole_masses_by_direction_mₑ": {"at 2° from b": 2.0, "at 26° from the normal to the bc plane": 6.3, "at 7° from [10−1]": 12}, "hole_density_of_states_mass_mₑ": 5.3, "effective_density_of_valence_states_at_300_K_per_cm3": 3.1e+20, "valence_top_at": "near k = (−0.26, 0.54, 0.28)", "distance_to_the_next_valence_band_eV": 0.45}, "ground_state": {"method": "r²SCAN+rVV10", "program": "dft", "energy_above_hull_meV_per_atom": 108, "magnetic_order": "none"}, "notes_on_the_results": {"on_the_method": {"known_error": "We have no test on crystals of molecules or on bands as narrow as its electrons' and holes', whose masses depend strongly on the functional, and whose real carriers often hop as small polarons."}}, "run_times": {"this_property": ["r²SCAN+rVV10 single point with band energies, 5 runs (48 atoms, 24 k-points): from 7 s (bands at 1 k-point) to 32 s (bands at 320 k-points) on 16 vCPUs (AMD EPYC), summing to 98 s.", "BoltzTraP2, band interpolation and Boltzmann transport (48 atoms, 2 bands, 303 irreducible k-points): 3 s on 4 vCPUs (AMD EPYC).", "Together these used 26 vCPU-minutes."]}}